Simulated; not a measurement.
{"material": "Pm-3m MgPd(100) on Fm-3m TaN(100)", "family": "joints between two conductors", "design": {"substrate": "TaN Fm-3m", "film": "MgPd", "fit": 1}, "method": "One abrupt interface between two stoichiometric slabs in vacuum, at 0 K, with the film strained to the substrate. Indices are on the axes of each space group's standard setting. Each crystal was relaxed beforehand in r²SCAN+rVV10 in VASP. The learned potential PET-MAD ranked its faces and endings, and with D3 chose the arrangement, and but for magnetic metals and some other magnets set the film's thinning and inner displacements and each slab's far face, which DFT holds as they are. r²SCAN+rVV10 in our DFT code (PAW, 480 eV, dipole correction) relaxed up to 6 Å on each side of the interface, and the same atoms of each slab alone, for up to three pairs of endings. The values are those of the pair with the highest work of separation less the cost of its two cuts, which is the potential's less what the bare slabs gain in DFT.", "check_against_measurements": {"summary": "The works were compared with published values for 30 pairs. The 6 pairs of solid elements, whose values rest on estimated surface energies, were 0.27 J/m² off (root mean square), but the 24 of a metal on a carbide, nitride or boride, mostly measured as liquid drops and then raised by 28% (the median by which the solid metals' calculated surface energies exceed their liquids' measured surface tensions), were 1.3 J/m² too high on average, and their differences hardly beat predicting none (1.15 against 1.26 J/m²). The work functions of 41 faces, nearly all of elements, were 0.31 eV off, and 0.11 eV too low on average. Works between other compounds, and the distance, are unchecked. About a fifth of the library was added after this comparison: most of its magnets, ordered alloys and semimetals, every crystal of over 24 atoms, and those with Pr, Nd or a noble gas.", "properties": {"work of separation": {"bar": "missed, with an error in a change of 1.18 J/m², against a bar of 0.45 and 1.44 for predicting no change", "least_change_taken_as_resolved": "1.45 J/m²"}, "contact potential": {"bar": "missed, with an error in a change of 0.41 eV, against a bar of 0.30 and 0.82 for predicting no change", "least_change_taken_as_resolved": "0.45 eV"}}}, "warnings": ["Nothing tests how far the two crystals would react in time, or whether this interface could be grown. Other faces, endings or oxygen contents can give very different values."], "substrate": {"formula": "TaN", "space_group": "Fm-3m", "lattice_lengths_A": [4.389, 4.389, 4.389], "face": "(100)", "cells_in_the_ending": 1, "outer_planes_before_relaxing": "TaN, TaN at 2.2 Å", "on_the_relaxed_bare_face": "each element's outermost atom lies at a depth of 0.0 Å for N and 0.4 Å for Ta", "bare_work_function_eV": 3.12}, "film": {"formula": "MgPd", "space_group": "Pm-3m", "lattice_lengths_A": [3.142, 3.142, 3.142], "face": "(100)", "cells_in_the_ending": 1, "outer_planes_before_relaxing": "Pd, Mg at 1.6 Å", "on_the_relaxed_bare_face": "each element's outermost atom lies at a depth of 0.0 Å for Pd and 1.5 Å for Mg", "note": "The lattice lengths are the unstrained crystal's, and the bare levels the strained film's.", "bare_work_function_eV": 4.64}, "fit": "1 cell of MgPd(100) on 1 of TaN(100), with [001] along [011], in 9.6 Å² and 20 atoms; the film is strained by −1.2% and −1.2% in the plane and +2.2% along its normal", "values": {"work_of_separation_J_per_m2": 2.44, "shortest_distance_across_A": 2.16, "contact_potential_eV": 1.51}, "standard_errors": {"work_of_separation_J_per_m2": 0.1, "contact_potential_eV": 0.6, "shortest_distance_across_A": 0.02}, "definitions": {"work_of_separation_J_per_m2": "The energy to part the interface into two relaxed slabs, with the film still strained.", "shortest_distance_across_A": "The shortest distance between an atom of the substrate and one of the film.", "contact_potential_eV": "The film's work function less the substrate's, on the bare faces that join.", "standard_errors": "Rough allowances for tied endings, a field in a slab, charge in r²SCAN's bands or a semimetal's gap on the k-mesh. They aren't statistical, and leave out the method's own error."}, "search": ["the learned potential PET-MAD, with D3's dispersion, relaxed 32 placings of 2 pairs of endings, and has a work of separation of 2.43 J/m² for this one", "TaN ends, before relaxing and in one cell of its face, in TaN, TaN at 2.2 Å", "MgPd ends, before relaxing and in one cell of its face, in Pd, Mg at 1.6 Å"], "other_endings": ["in the same DFT with MgPd ending in Mg, Pd at 1.6 Å, which ranks 0.16 J/m² behind: contact potential +0.31 eV and work of separation 2.24 J/m², with a bare work function of 3.44 eV for MgPd and Mg–N nearest across (its joined cell's furthest atom, of N, moved 0.30 Å; less sure, for a slab that may have changed form)", "another pair of endings ties with the first, in this ranking or in the potential's alone, so its values could have come first"], "bonding": "shortest distance across 2.16 Å (Pd–N, the film's atom first); contacts within 1.17 times their covalent radii and 0.7 Å of both atoms' shortest: Pd–N 10.4 per nm² at 2.16 Å", "structure": {"cell_A": [[3.103, 0.0, 0.0], [0.0, 3.103, 0.0], [0.0, 0.0, 38.4]], "symbols": "Ta N Ta N Ta N Ta N Ta N Ta N Mg Pd Mg Pd Mg Pd Mg Pd", "substrate_atoms": 12, "positions_from_the_learned_potential_A": [[1.27, 1.45, 7.35], [2.83, 3.0, 6.99], [2.87, 3.02, 9.27], [1.31, 1.48, 9.53], [1.26, 1.46, 11.74], [2.8, 3.01, 11.53], [2.84, 0.19, 13.88], [1.29, 1.75, 13.8], [1.29, 1.48, 15.93], [2.84, 3.04, 16.21], [2.84, 3.07, 18.43], [1.29, 1.52, 18.08], [2.84, 3.06, 31.41], [1.29, 1.51, 29.92], [2.84, 3.06, 28.28], [1.29, 1.5, 26.7], [2.84, 3.06, 25.11], [1.29, 1.5, 23.53], [2.85, 3.06, 21.92], [1.3, 1.5, 20.34]], "relaxed_positions_A": [[1.27, 1.45, 7.35], [2.83, 3.0, 6.99], [2.87, 3.02, 9.27], [1.31, 1.48, 9.53], [1.26, 1.46, 11.74], [2.8, 3.01, 11.53], [3.08, 0.17, 13.7], [1.52, 1.72, 14.02], [1.43, 1.63, 16.22], [2.98, 3.18, 15.99], [3.05, 3.25, 18.21], [1.5, 1.71, 18.46], [2.9, 3.11, 31.74], [1.36, 1.56, 30.24], [2.91, 3.11, 28.61], [1.36, 1.56, 27.02], [2.91, 3.11, 25.37], [1.36, 1.57, 23.74], [2.92, 3.13, 22.14], [1.37, 1.58, 20.61]], "largest_force_eV_per_A": 0.021}, "run_times": ["structure search with the learned potential PET-MAD and D3 (20 atoms): 83 s on 16 vCPUs (AMD EPYC).", "r²SCAN+rVV10 relaxation of a slab in our DFT code, 5 runs (8 to 20 atoms): 19 to 116 s each on 16 vCPUs (AMD EPYC, Intel Xeon).", "r²SCAN+rVV10 single point of a slab in our DFT code, 5 runs (8 to 20 atoms): 6 to 16 s each on 16 vCPUs (AMD EPYC, Intel Xeon)."]}